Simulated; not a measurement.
{"formula": "Sc6PdAl3", "space_group": "P2_1/m", "property": "relaxed structure and formation energy", "method": {"name": "r²SCAN", "program": "dft", "known_error": "On alloys and other crystals with few anions or none in our tests, it missed measured formation enthalpies by 0.05 eV per atom and volumes by 1.5% on average. Its competing phases and elements may have used any of our builds. Put on one zero, their energies agreed within 0.13 meV per atom in nine of ten, but about one magnetic run in fifty ended in another state."}, "notes": ["A learned potential took the relaxation's first steps, and DFT finished it. No distortion of lower symmetry was looked for, except any that an order of spins or orbitals brings, so the crystal may be unstable against one.", "The hull is built from a list of measured and predicted phases of these elements, in the same method. Most of those were relaxed by a learned potential and then loosely by DFT, which in a few left the potential's cell as it was.", "In our tests the cohesive energies of 22 transition metals missed by 0.4 eV per atom on average, and a compound carries its elements' errors in proportion.", "The states at the Fermi level are averaged over about 0.1 eV.", "A label such as Sc1 counts that element's sites, in the structure's order.", "The formation energy is relative to hcp Sc (ferromagnetic in r²SCAN, unlike the real metal; the moments lower that metal by about 40 meV per Sc atom), fcc Pd (ferromagnetic in r²SCAN, unlike the real metal; the moments lower that metal by about 10 meV per Pd atom) and fcc Al.", "Our list of phases has no other structure of this formula, so none was compared."], "caution": "Some of these results are doubtful; see the notes after them.", "structure": {"cell": {"a": 8.342, "b": 4.837, "c": 10.595, "beta": 109.75}, "sites": [["Sc", "2e", 0.0404, 0.25, 0.42], ["Sc", "2e", 0.2587, 0.25, 0.0035], ["Sc", "2e", 0.361, 0.25, 0.3386], ["Sc", "2e", 0.4025, 0.25, 0.6355], ["Sc", "2e", 0.6571, 0.25, 0.1946], ["Sc", "2e", 0.8319, 0.25, 0.8341], ["Pd", "2e", 0.5484, 0.25, 0.9112], ["Al", "2e", 0.1022, 0.25, 0.716], ["Al", "2e", 0.7298, 0.25, 0.5275], ["Al", "2e", 0.9736, 0.25, 0.1269]], "relaxed_in": "r²SCAN", "before_relaxation": {"source": "a calculated one from the Alexandria database", "space_group": "P2_1/m", "cell": {"a": 8.351, "b": 4.842, "c": 10.607, "beta": 109.76}, "sites": [["Sc", "2e", 0.041, 0.25, 0.4202], ["Sc", "2e", 0.2568, 0.25, 0.0044], ["Sc", "2e", 0.3594, 0.25, 0.3375], ["Sc", "2e", 0.404, 0.25, 0.6343], ["Sc", "2e", 0.6575, 0.25, 0.1957], ["Sc", "2e", 0.8324, 0.25, 0.833], ["Pd", "2e", 0.5475, 0.25, 0.9109], ["Al", "2e", 0.1045, 0.25, 0.7159], ["Al", "2e", 0.7288, 0.25, 0.5263], ["Al", "2e", 0.9732, 0.25, 0.1269]]}}, "values": {"formation_energy_eV_per_atom": -0.456, "energy_above_hull_meV_per_atom": 56, "cohesive_energy_eV_per_atom": 4.36, "band_gap_eV": 0.0, "states_at_fermi_level_per_eV_per_atom": 0.84, "unenhanced_sommerfeld_coefficient_mJ_per_K2_per_mol_of_atoms": 1.97, "density_g_per_cm3": 3.77, "volume_Å3_per_atom": 20.12, "magnetic_order": "ferromagnetic", "kind_of_order_is_decided_in_this_method": false, "net_moment_μB_per_formula_unit": 1.35, "dimensions_of_bonding": 3, "is_polar": false, "nearest_neighbours_Å": {"Sc–Pd": 2.75, "Sc–Al": 2.86}, "neighbours": {"Sc1": "7 Al at 2.86 to 3.16 Å and 5 Sc at 3.07 to 3.28 Å [anticuboctahedron]", "Sc2": "3 Pd (2 at 2.88 and 1 at 2.90 Å), 4 Al (1 at 2.88, 1 at 3.08 and 2 at 3.11 Å) and 7 Sc at 3.20 to 3.43 Å", "Sc3": "4 Al (2 at 3.03, 1 at 3.05 and 1 at 3.25 Å) and 8 Sc at 3.05 to 3.36 Å", "Sc4": "1 Pd at 2.76 Å, 4 Al (1 at 2.91, 2 at 2.96 and 1 at 3.30 Å) and 7 Sc at 3.05 to 3.49 Å [anticuboctahedron]", "Sc5": "3 Pd (1 at 2.83 and 2 at 2.96 Å), 4 Al (1 at 2.96, 2 at 3.08 and 1 at 3.37 Å) and 7 Sc at 3.15 to 3.43 Å", "Sc6": "1 Pd at 2.75 Å, 5 Al at 2.86 to 3.07 Å and 6 Sc at 3.13 to 3.49 Å [distorted anticuboctahedron]", "Pd": "8 Sc at 2.75 to 2.96 Å", "Al1": "8 Sc at 2.86 to 3.08 Å and 3 Al (1 at 3.07 and 2 at 3.12 Å)", "Al2": "11 Sc at 2.96 to 3.37 Å and 1 Al at 3.07 Å [anticuboctahedron]", "Al3": "9 Sc at 2.86 to 3.25 Å and 2 Al at 3.12 Å"}, "shortest_distances_of_other_pairs_Å": {"Pd–Pd": 3.33, "Pd–Al": 3.51}, "lowest_mixture_of_other_formulas": [{"formula": "Sc2Al", "space_group": "P6_3/mmc", "share_of_atoms": 0.54, "formation_energy_eV_per_atom": -0.376, "structure_is_from": "the Materials Project"}, {"formula": "Sc11Pd4Al9", "space_group": "Cmmm", "share_of_atoms": 0.32, "formation_energy_eV_per_atom": -0.677, "structure_is_from": "Alexandria"}, {"formula": "Sc2Pd", "space_group": "Fd-3m", "share_of_atoms": 0.14, "formation_energy_eV_per_atom": -0.662, "structure_is_from": "the Materials Project"}], "energy_above_that_mixture_meV_per_atom": 56}, "notes_on_the_results": {"notes": ["The magnetic order is undecided, since the lowest states are too close to rank with confidence. DFT often gives a metal weak moments that the real one lacks, so this one's may not be real."]}, "run_times": {"relaxation_and_ground_state": ["The learned potential PET-MAD, first guess at the structure, which DFT may not use (20 atoms): 9 s on 4 vCPUs (Intel Xeon).", "r²SCAN single point (20 atoms, 24 k-points, spin-polarised): 59 s on 4 vCPUs (Intel Xeon).", "r²SCAN single point, 25 runs: from 6 s (20 atoms, 120 k-points, light settings) to 3.4 min (40 atoms, 60 k-points, spin-polarised, light settings) on 16 vCPUs, summing to 31 min.", "r²SCAN relaxation (20 atoms, 96 k-points, spin-polarised, 7 steps): 3.8 min on 16 vCPUs (Intel Xeon).", "r²SCAN single point, 4 runs (spin-polarised, light settings): from 2.2 min to 5.3 min (both of those: 40 atoms, 60 k-points) on 16 vCPUs, summing to 16 min.", "r²SCAN single point with band energies (20 atoms, 240 k-points, bands at 191 k-points, spin-polarised): 2.8 min on 16 vCPUs (Intel Xeon).", "Together these used 14 vCPU-hours."]}}